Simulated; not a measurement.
{"formula": "Fe2B", "space_group": "I4/mcm", "property": "relaxed structure and ground state", "method": {"name": "r²SCAN+rVV10", "program": "dft", "in_general": "The crystal is relaxed with density functional theory in a plane-wave PAW code, using r²SCAN+rVV10, with spin. That is r²SCAN, a meta-GGA functional, with the nonlocal rVV10 term for dispersion forces. DFT starts from a learned potential's guess (PET-MAD or PET-OMat) where that lies near the starting structure, and from the starting structure too where the guess goes far. A few collinear magnetic orders are tried wherever a moment survives, and the relaxation keeps the starting symmetry unless such an order lowers it. All this is at 0 K, for perfectly ordered crystals, without zero-point energy, spin–orbit coupling or a Hubbard U.", "caveats": ["In our tests, without rVV10, r²SCAN made most magnetic metals' net moments too large, a few by over half. A weak moment can be several times too large, and even a large one may not be real.", "r²SCAN puts the magnetic metals Cr, Fe and Co too low in energy beside many of their compounds, so one that has been made can seem unstable, most of all where that element is among its competing phases. In our tests, the formation energies of CoSb, Co₂P, Zr₂Co, HfCo₂, FeGe, FeSi and Cr₃Si lay about 0.1 to 0.2 eV per atom above measured ones, but those of Pt's alloys with Cr or Fe (CrPt₃, FePt, FePt₃ and Fe₃Pt) lay about as far below."]}, "notes": ["r²SCAN puts the magnetic metals Cr, Fe and Co too low in energy beside many of their compounds, so one that has been made can seem unstable, most of all where that element is among its competing phases. In our tests, the formation energies of CoSb, Co₂P, Zr₂Co, HfCo₂, FeGe, FeSi and Cr₃Si lay about 0.1 to 0.2 eV per atom above measured ones, but those of Pt's alloys with Cr or Fe (CrPt₃, FePt, FePt₃ and Fe₃Pt) lay about as far below.", "In our tests, without rVV10, r²SCAN made most magnetic metals' net moments too large, a few by over half. A weak moment can be several times too large, and even a large one may not be real."], "structure": {"cell": {"a": 5.078, "c": 4.225}, "sites": [["Fe", "8h", 0.1672, 0.6672, 0], ["B", "4a", 0, 0, 0.25]], "relaxed_in": "r²SCAN+rVV10", "starting_structure": "a measured one from the Crystallography Open Database", "before_relaxation": {"space_group": "I4/mcm", "cell": {"a": 5.109, "c": 4.249}, "sites": [["Fe", "8h", 0.1661, 0.6661, 0], ["B", "4a", 0, 0, 0.25]]}}, "values": {"volume_Å3_per_atom": 9.08, "density_g_per_cm3": 7.47, "formation_energy_eV_per_atom": -0.257, "cohesive_energy_eV_per_atom": 5.64, "band_gap_eV": 0.0, "magnetic_order": "ferromagnetic", "net_spin_moment_μB_per_formula_unit": 4.61, "largest_atomic_spin_moment_μB": 2.43}, "measured": ["Measured at an unlisted temperature: a = 5.109 Å and c = 4.249 Å (Anisotropy in single-crystal refractory compounds, Proceedings of an international symposium 1, 3, 1968; COD 1511153). The relaxed volume is 1.8% smaller. In the measured cell, the relaxed fractional coordinates put every atom within 0.01 Å of its measured place."], "notes_on_the_results": {"notes": ["Relaxed Fe₂B: space group I4/mcm, 6 atoms in the primitive cell, 9.08 Å³ per atom, 7.47 g/cm³", "Neighbours: Fe has 4 B at 2.17 Å and 11 Fe at 2.40 to 2.71 Å. B has 2 B at 2.11 Å and 8 Fe at 2.17 Å.", "Formation energy: −0.257 eV per atom, from ferromagnetic bcc Fe (space group Im-3m) and α-rhombohedral B (space group R-3m).", "Cohesive energy: 5.64 eV per atom, from free atoms. The elements' own are Fe 4.92, B 6.30. The calculated values leave out spin–orbit coupling, which lowers the cohesive energy of this crystal by 0.04 eV per atom, to 5.60. That estimate has only the changes in the elements' own cohesive energies.", "Magnetism: ferromagnetic, with a net moment of 4.61 μB per formula unit (μ₀M = 1.973 T). The moments within atomic spheres, whose radii are about 0.4 of each atom's shortest bond and so grow with it, are Fe 2.43, B −0.18 μB.", "This is the lowest state found from ten collinear starts. On the structure relaxed from parallel spins, rougher runs with fewer k-points give the states these energies in meV per Fe, by the share of Fe–Fe pairs that are opposed: parallel, 0; 1/3 at 2.42 Å, none at 2.68 Å and half at 2.71 Å, +173; 1/3 at 2.42 Å, half at 2.68 Å and none at 2.71 Å, +184; 1/3 at 2.42 Å, half at 2.68 Å and half at 2.71 Å, +244; all at 2.42 Å, half at 2.68 Å and half at 2.71 Å, +415. With each relaxed and with the full k-points, the best other state lies 164 meV per Fe higher. The list leaves out further states, from +266 up.", "Band gap (r²SCAN+rVV10): none, so it is a metal. The density of states at the Fermi level, averaged over about 0.1 eV, is 0.52 per eV per atom. Its spin polarisation is 57%, in favour of the minority spin."]}, "run_times": {"this_calculation": ["r²SCAN+rVV10 single point, 10 runs: from 4 s (6 atoms, 9×9×9 k-mesh, light settings) to 14 s (6 atoms, 12×12×12 k-mesh, spin-polarised) on 4 vCPUs (AMD EPYC), summing to 79 s.", "r²SCAN+rVV10 single point, 5 runs (spin-polarised): from 4 s (12 atoms, 360 k-points, light settings) to 15 s (24 atoms, 192 k-points, light settings) on 16 vCPUs (AMD EPYC), summing to 35 s.", "r²SCAN+rVV10 relaxation, 4 runs (spin-polarised): from 7 s (6 atoms, 9×9×9 k-mesh, 6 steps) to 10 s (12 atoms, 360 k-points, 8 steps) on 16 vCPUs, summing to 35 s.", "r²SCAN+rVV10 single point with band energies (6 atoms, 12×12×12 k-mesh, bands at 349 k-points, spin-polarised): 8 s on 16 vCPUs (AMD EPYC).", "Together these used 26 vCPU-minutes."]}}